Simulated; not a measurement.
{"step": "H in a bond of the channel → H on the interface's O, in a cell of charge +1", "site": "one of the stack's own O atoms", "place": "1.7 Å into the amorphous Al₂O₃ from interface 2, the lower As-terminated (001) face of In₀.₅Ga₀.₅As under Al₂O₃", "stack": "Al₂O₃ on As-terminated In₀.₅Ga₀.₅As(001)", "series": ["a proton that crosses the interface in a stack of Al₂O₃ on As-terminated In₀.₅Ga₀.₅As(001)"], "model": "The clean cell has 247 atoms and is 11.8 × 11.7 Å in the plane. It repeats 20 Å of In₀.₅Ga₀.₅As and 12 Å of amorphous Al₂O₃, with no vacuum. The cell is a periodic stack of 20 Å of In₀.₅Ga₀.₅As(001), at its own r²SCAN lattice in the plane, and 12 Å of amorphous Al₂O₃, of about 3.2 g/cm³. The alloy is ordered, with In and Ga in alternate planes that are normal to the interface. The channel's two faces have 13 As–Al and 4 As–H bonds, and 4 As–As between their own atoms. The film has just enough oxygen to close every shell. The learned potentials NEP89 and PET-MAD melted the film and cooled it over about 110 ps, with restraints that kept the faces' chosen bonds, the layers and a small dipole, and kept it from crystallising. It was chosen from several such quenches for a clean gap and a weak field in the channel, in r²SCAN. r²SCAN made and undid 12 defects in it, to let it settle, and relaxed its atoms and its period. A real interface has many local structures, and this is only one model. Its faces' As was allowed to bond to the film's metal but not to O, which sets a large dipole. Seven As atoms there are threefold. In HSE06 the film's bands, and probably its defects' levels with them, lie 1.7 eV lower against the channel than on a cation-terminated (001) face, and the barrier for electrons is 1.1 eV in place of 2.8. Measured barriers are nearer the latter.", "method": "Plane-wave PAW DFT, with waves that fade out about a cutoff of 510 eV and end at 561, the one k-point (¼, ¼, ¼) and 0.01 eV of Gaussian smearing. A model of springs sketched routes for this step, with its possible partners and the sides from which they meet. PET-MAD and another learned potential followed those, and proposed 1 route. The meta-GGA r²SCAN took a single point at each one's top, and relaxed the ends of each, with all atoms free in a fixed lattice.", "no_result": "No barrier could be calculated, as no route that was tried had both two stable ends and a converged band.", "each_route_in_r²SCAN": ["Its start relaxed to quite another structure."], "what_one_route's_ends_relaxed_to_in_r²SCAN": {"start": [{"atom": "H248", "bonds_angstrom": {"As4": 1.524}}, {"atom": "As4", "bonds_angstrom": {"H248": 1.524, "Al218": 2.42, "Ga10": 2.499, "In15": 2.631}, "bond_angles_degrees": [87.1, 97.7, 99.1, 112.9, 119.4, 125.5]}, {"atom": "In15", "bonds_angstrom": {"As23": 2.62, "As4": 2.631, "As20": 2.672, "As7": 2.779}, "bond_angles_degrees": [95.2, 95.3, 103.0, 112.4, 117.8, 131.0]}, {"atom": "O160", "bonds_angstrom": {"Al152": 1.781, "Al218": 1.806, "Al144": 2.106}, "bond_angles_degrees": [87.9, 120.5, 146.1]}], "end": [{"atom": "H248", "bonds_angstrom": {"O160": 1.024}}, {"atom": "As4", "bonds_angstrom": {"Al218": 2.323, "Ga10": 2.454, "In15": 2.596}, "bond_angles_degrees": [105.4, 110.0, 113.8]}, {"atom": "In15", "bonds_angstrom": {"As4": 2.596, "As23": 2.637, "As20": 2.735, "As7": 2.864}, "bond_angles_degrees": [78.5, 91.3, 106.0, 123.9, 124.8, 132.6]}, {"atom": "O160", "bonds_angstrom": {"H248": 1.024, "Al152": 1.779, "Al218": 1.869}, "bond_angles_degrees": [111.5, 112.6, 135.7]}]}, "run_times": ["r²SCAN relaxation (247 atoms): 162 s on 16 vCPUs (AMD EPYC).", "r²SCAN single point with a search for lower states in the DFT code (247 atoms): 108 s on 32 vCPUs (AMD EPYC).", "sketches of the reaction's routes from a model of springs: 3 s on 2 vCPUs (Intel Xeon).", "searches for saddles and their ends with a learned potential, and not DFT (248 atoms): 21 s on one shared H100.", "search of the reaction's routes with the learned potential PET-MAD (248 atoms): 730 s on 16 vCPUs (AMD EPYC).", "r²SCAN single point (248 atoms): 101 s on 16 vCPUs (Intel Xeon 6975P-C).", "r²SCAN relaxation of a reaction's end in the DFT code, 2 runs (248 atoms): 335 to 457 s each on 16 vCPUs (AMD EPYC, Intel Xeon 6975P-C)."]}